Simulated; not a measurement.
{"property": "formation energy and charge levels of a defect in a 2D semiconductor or insulator", "host": "monolayer WTe₂ (2H)", "formula": "WTe2", "defect": "Cr on a site of W", "symbol": "Cr_W", "series": ["Atoms on a site of W, in monolayer WTe₂, with what is put in changing", "Monolayers with Cr on the site of a cation, with the host changing"], "method": "Plane-wave PAW DFT in our DFT code, on a free-standing monolayer that repeats only in its plane, with no symmetry and no vibrations. r²SCAN+rVV10 made 82 rough relaxations in a cell of 36 sites at one k-point, from different sites, remade bonds, random moves and net spins, and from the lowest neutral shapes among 120 relaxations in the learned potential PET-MAD and in another. r²SCAN+rVV10 relaxed the lowest few at each charge in the main cell of 108 sites at Γ, and HSE06, which has no dispersion here, relaxed the lowest few of those, and each charge's shape at the next. r²SCAN+rVV10 also tried HSE06's lowest. rev-vdW-DF2 relaxed only r²SCAN+rVV10's lowest, or failing that HSE06's. Each of these three functionals has its own lattice, which is held. Forces were brought under 0.025 eV/Å. The charges from −2 to +2 were tried. The screened hybrid is a single point on HSE06's structure. It is r²SCAN with a share of exact exchange that follows the sheet's calculated screening, from 5% at short range to 100% at long range. Spin–orbit coupling is only in the values that name it, which are single points with any moment along the normal. Each listed charge's lowest state in the main cell was tested by our DFT code's search for lower electronic states. A charged cell is corrected to a lone defect by our own form of the dielectric-slab correction (after Komsa and others, Phys. Rev. X 4, 031044), with r²SCAN+rVV10's static polarisabilities and the far atoms' potentials.", "lab_check_and_known_error": "This kind missed its lab check for levels, sites and ionisation energies, and passed it for the type of doping. The levels were measured by tunnelling in Mo and W dichalcogenides on substrates, while these sheets are free, and are themselves uncertain by 0.1 to 0.35 eV. With spin–orbit shifts added, HSE06's one-electron levels missed 21 measured depths by 0.30 eV on average (14% of the gap, against a mark of 10%), mostly by being shallower, and ordered 87% of clearly different pairs rightly. Its charge transition levels missed 12 by 0.29 eV (15%), the screened hybrid's by 0.27 (14%), and both ordered only 55% rightly. HSE06 had the measured type of doping in 24 of 26 cases, and the site, shape or spin in 10 of 14, some of them measured on thicker crystals, and two hosts' ionisation energies missed by 3% on average. Before doubtful measurements were set aside those were 25 of 29, 10 of 15 and, for three hosts, 6%. No formation energy was checked against a measurement. In r²SCAN+rVV10, and mostly in Mo and W dichalcogenides, a cell about twice as large moved formation energies and levels by 0.02 eV on average (under 1% of the mean energy or gap), though a shallow carrier's can move by 0.2. In that functional VASP repeated 49 formation energies to 0.02 eV on average (0.7% of their mean size), and 99 levels to under 0.01 eV (0.3% of the gap). In 59 cases from across this kind, a search with three times the starts found an HSE06 state that was over 0.1 eV lower (4% of a typical gap) at 10 of 195 charges, by up to 0.85 eV, though at none in a Mo or W dichalcogenide.", "definitions": "A defect counts as named while its guests stay near their sites and no other atom leaves its own by most of a bond. Other defects of the same atoms, such as swaps, weren't searched in full. Charge transition levels are thermodynamic, between the lowest shapes and spins found at each charge, and include the weakly screened energy of charging a sheet in vacuum. Of the band gaps, only the screened hybrid's and G₀W₀'s have that energy too, so a level just beyond another method's edge (a negative depth) can be inside a free sheet's gap. The screened hybrid's depths can be a few tenths of an eV too large, as its gap is mostly wider than G₀W₀'s and lacks spin–orbit coupling. A substrate or a dielectric would narrow the gap, and make donors and acceptors shallower. A carrier spreads over the cell if its mean weight on the outer half of the atoms is over 60% of that on all. A charge that is only such a carrier isn't counted, and a method that doesn't hold a charge has no value for its levels. A defect that is positive at mid-gap acts as a donor, and one that is negative as an acceptor, while a neutral one may still be a deep trap. There two charges are given where a level lies within 0.1 eV, and a neutral defect's spread carrier counts as given up. The screening length is 2π times the in-plane polarisability. One-electron levels are Kohn–Sham eigenvalues above that method's valence band, aligned by the far atoms with no charge correction. They're among the ten bands on either side of the last filled one, less those that spread over the cell. Without spin or spin–orbit coupling each holds two electrons. HSE06's solid reservoirs have r²SCAN+rVV10's cells, which are scaled to its own minimum unless they hold layers, chains or molecules. In a limit that is rich in one of the host's elements, the monolayer sets the other's, and no further compound is considered. A method in which the monolayer is unstable against its elements has no such limits. Heights count from the bent sheet, and nearest atoms are in Å from the defect's middle, with z along the normal. Moments are Hirshfeld's. A small v is a vacancy.", "notes": ["This semiconducting 2H form of WTe₂ is metastable. In r²SCAN+rVV10 the 1T′ monolayer is 0.12 eV lower for each formula unit.", "The functionals differ over magnetic metals, and HSE06 suits them least, so formation energies from metallic Cr are less sure, though the levels don't rest on that. In HSE06, r²SCAN+rVV10 and rev-vdW-DF2 that metal has 3.2, 2.4 and 0.7 μB, and a cohesion of 2.8, 3.7 and 4.3 eV an atom.", "Cr_W(+1) has opposed moments in HSE06, which favours them, so it may be a broken-symmetry stand-in for the true spin state.", "Cr_W(0) has opposed moments in HSE06, which favours them, so it may be a broken-symmetry stand-in for the true spin state. Its largest moment is 2.9 μB there, and 2.3 in r²SCAN+rVV10.", "Cr_W(0) ended with other moments in rev-vdW-DF2 than it started with.", "Cr_W(-1) has opposed moments in HSE06, which favours them, so it may be a broken-symmetry stand-in for the true spin state. Its largest moment is 2.9 μB there, and 2.4 in r²SCAN+rVV10.", "Cr_W(-1) ended with other moments in rev-vdW-DF2 than it started with.", "Cr_W(-2) has opposed moments in HSE06, which favours them, so it may be a broken-symmetry stand-in for the true spin state. Its largest moment is 3.0 μB there, and 2.6 in r²SCAN+rVV10.", "At the charge +2, HSE06 didn't hold a further hole at the defect.", "In the screened hybrid the charge +1 is stable over less than 0.15 eV, which is within the method's error."], "host_values": {"lattice_constants_Å": {"HSE06": [3.52], "r²SCAN+rVV10": [3.538], "rev-vdW-DF2": [3.541]}, "bonds_in_HSE06_Å": {"W–Te": [2.71]}, "band_gap_eV": {"HSE06": 1.53, "screened hybrid": 1.9, "r²SCAN+rVV10": 1.18, "rev-vdW-DF2": 1.1, "r²SCAN+rVV10 with spin–orbit coupling": 0.86, "G₀W₀ from r²SCAN, on HSE06's structure": 1.71}, "valence_band_from_the_vacuum_eV": {"HSE06": -5.0, "screened hybrid": -5.2, "r²SCAN+rVV10": -4.88, "rev-vdW-DF2": -4.9, "r²SCAN+rVV10 with spin–orbit coupling": -4.59}, "static_screening_length_in_r²SCAN+rVV10_Å": 61.4, "carriers_trapped_by_the_perfect_sheet": {"about": "In the same cells and methods, the sheet with no defect was searched for a pair of holes or of electrons that traps itself, from joined atoms and broken bonds, and in HSE06 for a single carrier, from a few distortions. A positive depth means that they are lower trapped than in the band, and a negative one that the state is metastable. No barrier to trapping was calculated, and none of this was checked against a measurement.", "states": [{"carriers": "an electron", "structure_in_HSE06": "No bond is made or broken. The largest moment is 0.49 μB, on W.", "transition": "(0/-1)", "below_the_conduction_band_eV": {"HSE06": -0.28, "screened hybrid": -0.08}}]}, "formation_energy_eV_per_formula_unit": {"HSE06": -0.39, "r²SCAN+rVV10": 0.01, "rev-vdW-DF2": 0.06}}, "formation_energy_when_neutral_eV": {"from bcc Cr and bcc W": {"HSE06": 0.41, "r²SCAN+rVV10": 0.05, "rev-vdW-DF2": 0.07}, "on the two limits": "They are lower bounds, since a guest's own compounds with the host's elements may form first, which can raise them by several eV.", "W-rich, with Cr from bcc Cr": {"HSE06": 0.41}, "Te-rich, with Cr from bcc Cr": {"HSE06": 0.02}}, "charge_with_the_Fermi_level_at_mid_gap": {"HSE06": "0", "screened hybrid": "0", "r²SCAN+rVV10": "0", "rev-vdW-DF2": "0"}, "charges_stable_within_the_gap": {"HSE06": [0, -1], "screened hybrid": [1, 0, -1]}, "charge_transition_levels": [{"transition": "(+1/0)", "from_the_vacuum_eV": {"HSE06": -5.11, "screened hybrid": -5.09}, "above_the_valence_band_eV": {"HSE06": -0.12, "screened hybrid": 0.11}, "below_the_conduction_band_eV": {"HSE06": 1.64, "screened hybrid": 1.79}}, {"transition": "(0/-1)", "from_the_vacuum_eV": {"HSE06": -3.89, "screened hybrid": -3.87, "r²SCAN+rVV10": -3.9, "rev-vdW-DF2": -3.83, "r²SCAN+rVV10 with spin–orbit coupling": -3.88}, "above_the_valence_band_eV": {"HSE06": 1.11, "screened hybrid": 1.34, "r²SCAN+rVV10": 0.97, "rev-vdW-DF2": 1.07, "r²SCAN+rVV10 with spin–orbit coupling": 0.71}, "below_the_conduction_band_eV": {"HSE06": 0.42, "screened hybrid": 0.57, "r²SCAN+rVV10": 0.2, "rev-vdW-DF2": 0.03, "r²SCAN+rVV10 with spin–orbit coupling": 0.14}}, {"transition": "(-1/-2)", "from_the_vacuum_eV": {"HSE06": -3.19, "screened hybrid": -3.15, "r²SCAN+rVV10": -3.17, "rev-vdW-DF2": -3.09, "r²SCAN+rVV10 with spin–orbit coupling": -3.15}, "above_the_valence_band_eV": {"HSE06": 1.81, "screened hybrid": 2.05, "r²SCAN+rVV10": 1.71, "rev-vdW-DF2": 1.81, "r²SCAN+rVV10 with spin–orbit coupling": 1.44}, "below_the_conduction_band_eV": {"HSE06": -0.28, "screened hybrid": -0.15, "r²SCAN+rVV10": -0.53, "rev-vdW-DF2": -0.71, "r²SCAN+rVV10 with spin–orbit coupling": -0.58}, "notes_on_the_results": {"caution": ["In HSE06 and the screened hybrid the perfect sheet's own level for trapped electrons is deeper than this one or within 0.2 eV of it, so in this step the defect holds them little better, if at all."]}}], "agreement_of_the_methods": "HSE06, r²SCAN+rVV10 and rev-vdW-DF2 agree on the sign of the formation energy from the elements, and span 0.36 eV, or 88% of the largest. HSE06, screened hybrid, r²SCAN+rVV10 and rev-vdW-DF2 agree on its charge at mid-gap. From the vacuum, the 2 functionals' (+1/0) levels span 0.02 eV, or 1% of HSE06's gap. From the vacuum, the 4 functionals' (0/-1) levels span 0.07 eV, or 5% of HSE06's gap. From the vacuum, the 4 functionals' (-1/-2) levels span 0.10 eV, or 7% of HSE06's gap.", "states": [{"charge": 1, "method": "HSE06", "net_spin_μB": 1, "structure": "One Cr lies on a site of W, with 6 Te at 2.68 (×2) and 2.70 (×4) Å and 2 W at 3.56 Å.", "largest_moments_μB": ["Cr 2.94", "W -0.30", "W -0.30", "W -0.30", "W -0.30", "Te -0.13", "Te -0.13"], "Bader_charges_e": ["Cr +0.84"], "one_electron_levels_in_the_gap_eV": {"HSE06": ["0.83: up, empty, 61% on W, 31% on Te, 8% on Cr", "1.05: up, empty, 58% on W, 32% on Te, 10% on Cr", "1.10: up, empty, 59% on W, 32% on Te, 9% on Cr", "0.34: down, empty, 65% on W, 31% on Te"]}, "charge_correction_eV": 0.63, "nearest_atoms": ["Cr 0.00 0.00 0.00", "Te 1.74 -1.01 1.76", "Te 1.74 -1.01 -1.76", "Te -0.01 2.07 1.73", "Te -0.01 2.07 -1.73", "Te -1.80 -1.03 1.73", "Te -1.80 -1.03 -1.73", "W 3.56 0.02 0.00", "W 1.76 -3.09 0.00", "W 1.81 3.13 0.00", "W -1.81 -3.13 0.00", "W -1.80 3.19 0.00", "W -3.67 -0.04 0.00"], "next_states_found": [{"higher_by_eV": {"HSE06": 0.3}, "net_spin_μB": 3, "structure": "One Cr lies 0.15 Å sideways from a site of W, with 6 Te at 2.65 (×2), 2.71 (×2) and 2.73 (×2) Å and 3 W at 3.48, 3.52 and 3.58 Å. Its moments are opposed (a broken-symmetry state), so this isn't a true gap between multiplets."}, {"higher_by_eV": {"HSE06": 0.63}, "net_spin_μB": 5, "structure": "One Cr lies 0.15 Å sideways from a site of W, with 6 Te at 2.69 (×4) and 2.74 (×2) Å and 2 W at 3.54 Å."}]}, {"charge": 0, "method": "HSE06", "net_spin_μB": 0, "structure": "One Cr lies on a site of W, with 6 Te at 2.69 Å and 6 W at 3.60 Å.", "largest_moments_μB": ["Cr 2.88", "W -0.32", "W -0.32", "W -0.32", "W -0.32", "W -0.32", "W -0.32"], "Bader_charges_e": ["Cr +0.85"], "one_electron_levels_in_the_gap_eV": {"HSE06": ["1.10: up, empty, 67% on W, 26% on Te, 7% on Cr", "1.22 (×2): up, empty, 54% on W, 36% on Te, 10% on Cr"], "r²SCAN+rVV10 with spin–orbit coupling": ["0.52: empty", "0.66: empty", "0.72: empty"]}, "nearest_atoms": ["Cr 0.00 0.00 0.00", "Te 0.00 2.04 1.75", "Te 0.00 2.04 -1.75", "Te 1.77 -1.02 1.75", "Te 1.77 -1.02 -1.75", "Te -1.77 -1.02 1.75", "Te -1.77 -1.02 -1.75", "W 1.80 -3.11 0.00", "W 3.59 0.00 0.00", "W -1.80 3.12 0.00", "W 1.80 3.12 0.00", "W -3.60 0.00 0.00", "W -1.80 -3.11 0.00"], "next_states_found": [{"higher_by_eV": {"HSE06": 0.31}, "net_spin_μB": 2, "structure": "One Cr lies 0.18 Å sideways from a site of W, with 6 Te at 2.63 (×2) and 2.72 (×4) Å and 4 W at 3.42 (×2) and 3.61 (×2) Å. Its moments are opposed (a broken-symmetry state), so this isn't a true gap between multiplets."}, {"higher_by_eV": {"HSE06": 0.68}, "net_spin_μB": 4, "structure": "One Cr lies 0.19 Å sideways from a site of W, with 6 Te at 2.67 (×4) and 2.76 (×2) Å and 2 W at 3.44 Å."}]}, {"charge": -1, "method": "HSE06", "net_spin_μB": 1, "structure": "One Cr lies 0.17 Å sideways from a site of W, with 6 Te at 2.64 (×2) and 2.70 (×4) Å and 4 W at 3.45 (×2) and 3.60 (×2) Å.", "largest_moments_μB": ["Cr 2.89", "W -0.31", "W -0.31", "W -0.28", "W -0.28", "Te -0.12", "Te -0.12"], "Bader_charges_e": ["Cr +0.87"], "one_electron_levels_in_the_gap_eV": {"HSE06": ["0.51: up, filled, 62% on W, 31% on Te, 7% on Cr", "1.23: up, empty, 61% on W, 30% on Te, 9% on Cr", "1.45: up, empty, 49% on W, 38% on Te, 13% on Cr", "0.13: down, filled, 67% on W, 29% on Te", "0.28: down, filled, 66% on W, 30% on Te"], "r²SCAN+rVV10 with spin–orbit coupling": ["0.13: filled", "0.32: filled", "0.68: empty"]}, "charge_correction_eV": 0.67, "nearest_atoms": ["Cr 0.00 0.00 0.00", "Te 0.19 2.09 1.70", "Te 1.90 -0.88 1.70", "Te 0.19 2.09 -1.71", "Te 1.90 -0.88 -1.71", "Te -1.68 -0.97 1.80", "Te -1.68 -0.97 -1.80", "W -3.45 0.04 0.00", "W -1.69 -3.01 0.00", "W -1.63 3.21 0.00", "W 1.96 -3.01 0.00", "W 3.78 0.18 0.00", "W 2.05 3.19 0.00"], "next_states_found": [{"higher_by_eV": {"HSE06": 0.23}, "net_spin_μB": 3, "structure": "One Cr lies 0.15 Å sideways from a site of W, with 6 Te at 2.63 (×2) and 2.72 (×4) Å and 4 W at 3.47 (×2), 3.56 and 3.58 Å."}, {"higher_by_eV": {"HSE06": 0.6}, "net_spin_μB": 5, "structure": "One Cr lies 0.12 Å sideways from a site of W, with 6 Te at 2.68 (×4) and 2.75 (×2) Å and 2 W at 3.49 Å."}]}, {"charge": -2, "method": "HSE06", "net_spin_μB": 2, "structure": "One Cr lies 0.18 Å sideways from a site of W, with 6 Te at 2.67 (×4) and 2.72 (×2) Å and 3 W at 3.43, 3.51 and 3.59 Å.", "largest_moments_μB": ["Cr 2.95", "W 0.44", "W -0.43", "W -0.25", "W 0.21", "W -0.15", "W -0.14"], "Bader_charges_e": ["Cr +0.89"], "one_electron_levels_in_the_gap_eV": {"HSE06": ["0.58: up, filled, 58% on W, 34% on Te, 8% on Cr", "0.66: up, filled, 65% on W, 28% on Te, 7% on Cr", "1.50: up, empty, 49% on W, 38% on Te, 13% on Cr", "0.17: down, filled, 63% on W, 31% on Te, 6% on Cr", "0.26: down, filled, 66% on W, 30% on Te", "0.40: down, filled, 64% on W, 32% on Te"], "r²SCAN+rVV10 with spin–orbit coupling": ["0.01: filled", "0.21: filled", "0.39: filled", "0.52: filled"]}, "charge_correction_eV": 2.68, "nearest_atoms": ["Cr 0.00 0.00 0.00", "Te 0.07 2.15 -1.67", "Te 0.07 2.15 1.67", "Te -1.76 -0.87 -1.78", "Te -1.77 -0.87 1.78", "Te 1.86 -0.83 -1.73", "Te 1.85 -0.83 1.73", "W -1.78 -2.93 0.00", "W 1.91 -2.94 0.00", "W -3.59 0.13 0.00", "W 1.94 3.29 0.00", "W 3.71 0.23 0.00", "W -1.74 3.37 0.00"], "next_states_found": [{"higher_by_eV": {"HSE06": 0.2}, "net_spin_μB": 4, "structure": "One Cr lies 0.16 Å sideways from a site of W, with 6 Te at 2.65 (×2) and 2.71 (×4) Å and 2 W at 3.47 and 3.49 Å. Its moments are opposed (a broken-symmetry state), so this isn't a true gap between multiplets."}, {"higher_by_eV": {"HSE06": 0.28}, "net_spin_μB": 0, "structure": "One Cr lies 0.14 Å sideways from a site of W, with 6 Te at 2.67 (×2), 2.69 (×2) and 2.72 (×2) Å and 2 W at 3.50 and 3.57 Å. Its moments are opposed (a broken-symmetry state), so this isn't a true gap between multiplets."}]}], "lowest_neutral_shapes_of_the_search": [{"method": "r²SCAN+rVV10, roughly, in the small cell", "above_the_lowest_eV": 0.0, "net_spin_μB": 0, "structure": "One Cr lies on a site of W, with 6 Te at 2.67 Å and 6 W at 3.58 (×2) and 3.59 (×4) Å."}, {"method": "r²SCAN+rVV10, roughly, in the small cell", "above_the_lowest_eV": 0.43, "net_spin_μB": 2, "structure": "One Cr lies 0.21 Å sideways from a site of W, with 6 Te at 2.61 (×2) and 2.72 (×4) Å and 3 W at 3.38 (×2) and 3.59 Å."}, {"method": "r²SCAN+rVV10, roughly, in the small cell", "above_the_lowest_eV": 0.9, "net_spin_μB": 4, "structure": "One Cr lies 0.11 Å sideways from a site of W, with 6 Te at 2.66 (×2), 2.69 (×2) and 2.74 (×2) Å and 2 W at 3.51 and 3.54 Å."}, {"method": "r²SCAN+rVV10, roughly, in the small cell", "above_the_lowest_eV": 2.21, "net_spin_μB": 2, "structure": "One Cr lies 0.10 Å from the sheet's middle plane, in a hollow, with 2 W at 2.55 Å and 6 Te at 2.62 (×2), 2.63 (×2), 2.79 and 2.83 Å. A site of W is empty, and around it Te–Te is 3.46 (×2), 3.49, 3.52, 3.55, 3.57, 3.65, 3.67 and 3.77 Å, against 3.54 and 3.60 Å in the perfect sheet. Of the host's atoms, these have drawn together: W–W from 3.54 to 3.19 Å."}], "run_times": ["r²SCAN+rVV10 single point in our DFT code (36 atoms): 15 s on 4 vCPUs (AMD EPYC).", "r²SCAN+rVV10 rough relaxations of the search, up to eight in turn, in our DFT code, 22 runs (36 atoms): 40 to 1,677 s each on 4 vCPUs (AMD EPYC 9755).", "relaxations with a learned potential, and not DFT (36 atoms): 2 s on one shared H100.", "relaxations with the learned potential PET-MAD, and not DFT (36 atoms): 82 s on 16 vCPUs (AMD EPYC).", "r²SCAN+rVV10 single point in our DFT code, 5 runs (108 atoms): 45 to 283 s each on 16 vCPUs (AMD EPYC, AMD EPYC 9755, Intel Xeon 6975P-C, Intel Xeon Platinum 8488C).", "r²SCAN+rVV10 relaxation in our DFT code, 14 runs (108 atoms): 256 to 414 s each on 16 vCPUs (AMD EPYC 9755, Intel Xeon 6975P-C, Intel Xeon Platinum 8488C).", "HSE06 single point in our DFT code (108 atoms): 13 s on one H100.", "HSE06 relaxation in our DFT code, 17 runs (108 atoms): 18 to 44 s each on one H100.", "HSE06 search for a lower electronic state in our DFT code, 4 runs (108 atoms): 57 to 79 s each on one H100.", "screened hybrid single point in our DFT code (108 atoms): 33 s on one H200.", "screened hybrid single point with a search for a lower electronic state in our DFT code, 4 runs (108 atoms): 121 to 157 s each on one H100.", "rev-vdW-DF2 single point in our DFT code (108 atoms): 26 s on 16 vCPUs (AMD EPYC).", "rev-vdW-DF2 relaxation with a search for a lower electronic state in our DFT code, 4 runs (108 atoms): 381 to 500 s each on 16 vCPUs (AMD EPYC 9755, Intel Xeon 6975P-C).", "r²SCAN+rVV10 search for a lower electronic state in our DFT code, 3 runs (108 atoms): 646 to 887 s each on 16 vCPUs (AMD EPYC 9755, Intel Xeon 6975P-C).", "r²SCAN+rVV10 spin–orbit single point in our DFT code (108 atoms): 17 s on one H200.", "r²SCAN+rVV10 spin–orbit single point with a search for a lower electronic state in our DFT code, 3 runs (108 atoms): 49 to 65 s each on one H100."]}